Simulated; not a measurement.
{"formula": "ZnMo2O7", "space_group": "P2_1", "property": "Seebeck coefficient against doping and temperature", "of": {"carriers": "electrons"}, "method": {"name": "Boltzmann equation at a constant relaxation time, on HSE06's bands with spin–orbit coupling, as our own script fitted them to its levels and r²SCAN's", "program": "The DFT code and BoltzTraP2 26.3.1", "known_error": "In our only tests with gaps over 1 eV in r²SCAN, on three oxides and TiCoSb, whose gaps reach 2.2 eV, it fell short of all 14 measured coefficients, typically by a third."}, "notes": ["BoltzTraP2 interpolated the bands from 187 k-points that symmetry leaves distinct, and misses further points near the edges by about 3 meV.", "Each mass is that of one parabolic band with as many electrons and the same conductivity or Seebeck coefficient.", "The values without an axis are for grains of all orientations side by side. In so low a symmetry the axes are the conductivity's principal ones, which are found anew at each doping and temperature.", "While one sign of carrier conducts, the coefficient depends on how the relaxation time changes with energy, and not on its length. The second set of values has scattering in proportion to the density of states, which in doped crystals missed measurements by more, nearly always falling short, and sometimes had the wrong sign.", "Doping only moves the Fermi level in the static crystal's bands, which is crude at 10²¹ per cm³. Phonon drag and polarons are left out, and whether the crystal can be so doped or so heated isn't calculated.", "The remaining notes are on the crystal's structure and ground state.", "In a wide-gap oxide of Ti, V, Nb, Ta, Mo or W, the gap in r²SCAN is typically 0 to 15% below the measured edge of absorption, by our tests."], "caution": "Some of these results are doubtful; see the notes after them.", "structure": {"cell": {"a": 5.778, "b": 6.859, "c": 8.021, "beta": 109.59}, "sites": [["Zn", "2a", -0.1157, 0, 0.1164], ["Mo", "2a", 0.0175, 0.5234, 0.289], ["Mo", "2a", 0.5367, 0.4662, 0.714], ["O", "2a", 0.02, 0.4342, 0.0816], ["O", "2a", 0.1997, 0.0982, 0.2811], ["O", "2a", 0.1888, 0.8834, 0.6582], ["O", "2a", 0.1098, 0.2589, 0.7372], ["O", "2a", 0.304, 0.491, 0.4921], ["O", "2a", 0.3637, 0.7299, 0.2418], ["O", "2a", 0.4374, 0.5592, 0.8848]], "relaxed_in": "r²SCAN", "starting_structure": "a calculated one from the Materials Project"}, "values": {"net_doping_per_cm3": [1e+18, 1e+19, 1e+20, 1e+21], "seebeck_coefficient_microvolt_per_K": {"300 K": [-726, -528, -331, -144], "600 K": [-787, -588, -390, -192], "900 K": [-814, -616, -417, -218]}, "seebeck_coefficient_with_scattering_by_density_of_states_microvolt_per_K": {"300 K": [-669, -471, -276, -99], "600 K": [-752, -554, -356, -163], "900 K": [-794, -596, -398, -201]}, "seebeck_coefficient_by_axis_microvolt_per_K": {"best conducting": {"300 K": [-726, -528, -331, -142], "600 K": [-784, -585, -387, -188], "900 K": [-810, -611, -412, -212]}, "second": {"300 K": [-722, -524, -328, -144], "600 K": [-787, -589, -391, -193], "900 K": [-821, -622, -424, -226]}, "third": {"300 K": [-738, -540, -343, -163], "600 K": [-807, -609, -411, -214], "900 K": [-832, -633, -435, -235]}}, "conductivity_over_relaxation_time_1e18_per_ohm_m_s": {"300 K": [0.006, 0.06, 0.59, 5.2], "600 K": [0.004, 0.04, 0.4, 3.6], "900 K": [0.0029, 0.029, 0.29, 2.7]}, "conductivity_over_relaxation_time_by_axis_1e18_per_ohm_m_s": {"best conducting": {"300 K": [0.012, 0.12, 1.2, 11], "600 K": [0.0082, 0.082, 0.81, 7.3], "900 K": [0.0059, 0.059, 0.58, 5.3]}, "second": {"300 K": [0.0042, 0.042, 0.42, 3.7], "600 K": [0.0028, 0.028, 0.28, 2.5], "900 K": [0.0021, 0.021, 0.21, 1.9]}, "third": {"300 K": [0.0014, 0.014, 0.14, 1.3], "600 K": [0.0011, 0.011, 0.11, 1.0], "900 K": [0.00088, 0.0088, 0.087, 0.83]}}, "fermi_level_above_the_conduction_band_bottom_eV": {"300 K": [-0.16, -0.1, -0.04, 0.04], "600 K": [-0.38, -0.26, -0.14, -0.01], "900 K": [-0.61, -0.43, -0.25, -0.07]}, "conductivity_mass_in_electron_masses": {"300 K": [4.7, 4.7, 4.8, 5.4], "600 K": [7.0, 7.0, 7.0, 7.7], "900 K": [9.6, 9.6, 9.7, 10]}, "seebeck_mass_in_electron_masses": {"300 K": [6.1, 6.1, 6.0, 5.8], "600 K": [4.8, 4.8, 4.8, 4.5], "900 K": [4.0, 4.0, 4.0, 3.7]}, "highest_power_factor_over_relaxation_time_1e10_W_per_m_K2_s": {"300 K": 11, "600 K": 13, "900 K": 13}, "doping_at_that_power_factor_per_cm3": {"300 K": 7e+20, "600 K": 1e+21, "900 K": 1e+21}, "seebeck_coefficient_at_that_power_factor_microvolt_per_K": {"300 K": -171, "600 K": -192, "900 K": -218}, "gap_of_these_bands_eV": 4.8}, "ground_state": {"method": "r²SCAN", "program": "dft", "energy_above_hull_meV_per_atom": 70, "magnetic_order": "none"}, "notes_on_the_results": {"notes": ["The bands are r²SCAN's, corrected by a fit to HSE06's own levels at 38 k-points. Near the edges the fit misses a point that is left out of it by about 4 meV, on average.", "The bands have a gap of 4.80 eV, against a gap of 3.72 eV in r²SCAN with spin–orbit coupling.", "Within 0.3 eV of their bottom, the conduction bands have minima at a point near k = (0.35, 0.18, 0.06) (one valley, in one spin–orbit branch), at the zone-boundary point k = (0.5, 0.5, 0) (one valley, in one spin–orbit branch, 0.02 eV higher), at the zone-boundary point k = (0.5, 0.5, 0) (one valley, 0.03 eV higher) and at Γ (one valley, 0.23 eV higher). Here k is in the reciprocal axes of the conventional cell. Valleys with a barrier of under 15 meV between them count as one. Where the coupling parts the spins, a valley that is named for a point may lie beside it.", "The highest power factor is sought among the dopings of 10¹⁷ to 10²¹ per cm³ that give the coefficient the carriers' own sign, and leave the Fermi level within 0.5 eV of the gap. At 600 and 900 K it is still rising at one of those limits.", "The remaining notes are on the crystal's structure and ground state.", "The crystal's relaxation moved far from the starting structure."]}, "run_times": {"this_property": ["r²SCAN+SOC single point with band energies, 5 runs (20 atoms, 36 k-points): from 18 s (bands at 8 k-points) to 53 s (bands at 77 k-points) on 16 vCPUs (AMD EPYC), summing to 3.2 min.", "Gaussian-process model of a hybrid's correction to the bands, 3 runs: 2 s each on 4 vCPUs (AMD EPYC), summing to 6 s.", "HSE06+SOC single point with band energies, 3 runs (20 atoms, 18 k-points, light settings): from 2.3 min (bands at 9 k-points) to 2.5 min (bands at 12 k-points) on 32 vCPUs, summing to 7.2 min.", "BoltzTraP2, band interpolation and Boltzmann transport (20 atoms, 44 bands, 187 irreducible k-points): 9 s on 4 vCPUs (AMD EPYC).", "BoltzTraP2, band interpolation and search for valleys (20 atoms, 44 bands, 187 irreducible k-points): 3 s on 4 vCPUs (AMD EPYC).", "Together these used 4.7 vCPU-hours."]}}